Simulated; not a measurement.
{"formula": "CaFe3Ge2", "space_group": "P6_3/mmc", "property": "electric field gradients and quadrupole couplings", "method": {"name": "r²SCAN", "program": "dft", "known_error": "In our tests on 74 crystals, none a known magnet or with a U, 83 quadrupole couplings lay typically 10% from the measured ones, but small ones can be far off, and in four salts with nearly degenerate d orbitals Fe's Mössbauer splittings were mostly 1.6 to 3 times too large."}, "notes": ["The gradients are for atoms at rest. Vzz is the tensor's principal value of largest size. A coupling is the size of eQVzz/h, for the isotope's tabulated quadrupole moment Q (Stone, IAEA, INDC(NDS)-0833, 2021). A site's number counts its element's sites in the structure's order.", "The gradients are those of the magnetic state, whose order, uneven filling of the orbitals or slight distortion can give a site a gradient or an asymmetry that the structure's symmetry forbids. Where it makes a site's atoms differ, the largest is given. An NQR line leaves out the hyperfine field of that order, which would split it.", "The remaining notes are on the crystal's structure and ground state.", "r²SCAN puts the magnetic metals Cr, Fe and Co too low in energy beside many of their compounds, so one that has been made can seem unstable, most of all where that element is among its competing phases.", "r²SCAN can give a metal moments that are too large, or that the real one lacks, and can choose the wrong order."], "caution": "Some of these results are doubtful; see the notes after them.", "structure": {"cell": {"a": 4.035, "c": 14.069}, "sites": [["Ca", "2b", 0, 0, 0.25], ["Fe", "2a", 0, 0, 0], ["Fe", "4f", "1/3", "2/3", 0.066], ["Ge", "4f", "1/3", "2/3", 0.6092]], "relaxed_in": "r²SCAN", "starting_structure": "a calculated one from the Alexandria database"}, "values": {"sites": {"Ca": {"Vzz_1e21_V_per_m2": -0.63, "asymmetry": 0.0, "Vzz_axis": "along c", "isotope": "43Ca", "quadrupole_coupling_size_MHz": 0.626, "highest_NQR_line_MHz": 0.134}, "Fe1": {"Vzz_1e21_V_per_m2": 4.92, "asymmetry": 0.0}, "Fe2": {"Vzz_1e21_V_per_m2": 4.2, "asymmetry": 0.0}, "Ge": {"Vzz_1e21_V_per_m2": 2.45, "asymmetry": 0.0, "isotope": "73Ge", "quadrupole_coupling_size_MHz": 11.6, "highest_NQR_line_MHz": 1.93}}}, "ground_state": {"method": "r²SCAN", "program": "dft", "energy_above_hull_meV_per_atom": 50, "magnetic_order": "ferromagnetic"}, "notes_on_the_results": {"notes": ["At Fe1, Fe2 and Ge, a coarser mesh of k-points may change the gradient by up to a quarter, or by 0.04 × 10²¹ V/m² where it is small."]}, "run_times": {"this_property": ["r²SCAN single point with electric field gradients, 2 runs (12 atoms, spin-polarised): 31 s (576 k-points) and 39 s (1,280 k-points) on 16 vCPUs (AMD EPYC)."]}}